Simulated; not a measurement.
{"formula": "Mn3Ru", "space_group": "Immm", "property": "altermagnetism and spin splitting", "method": {"name": "r²SCAN", "program": "dft", "known_error": "Its classing of a given order agreed with a second analysis for all 137 antiferromagnets in our tests, so it is as sure as the calculated order and structure."}, "notes": ["The remaining notes are on the crystal's structure and ground state.", "A non-collinear magnetic order, of which none was calculated, may be lower.", "r²SCAN can give a metal moments that are too large, or that the real one lacks, and can choose the wrong order.", "r²SCAN's large moments on Mn made several metals' volumes over 5% too large in our tests."], "values": {"is_altermagnet": false, "largest_spin_moment_within_a_sphere_μB": 3.68}, "structure": {"cell": {"a": 3.307, "b": 4.086, "c": 16.338}, "sites": [["Mn", "2a", 0, 0, 0], ["Mn", "2c", 0.5, 0.5, 0], ["Mn", "4i", 0, 0, 0.2461], ["Mn", "4j", 0.5, 0, 0.1251], ["Ru", "4j", 0.5, 0, 0.3752]], "relaxed_in": "r²SCAN", "starting_structure": "a calculated one from the Alexandria database"}, "ground_state": {"method": "r²SCAN", "program": "dft", "energy_above_hull_meV_per_atom": 6, "magnetic_order": "antiferromagnetic"}, "notes_on_the_results": {"notes": ["In the calculated order, spins are opposed in all of the Mn3–Mn4 pairs at 2.58 Å and in all of the Mn1–Mn2 pairs at 2.63 Å. An element's sites are numbered as they come in the structure. The real crystal's pattern can be another.", "It isn't an altermagnet, since a translation takes one spin's atoms to the other's, which makes the two spins' bands the same at every k-point. None of the orders that were searched is one.", "The remaining notes are on the crystal's structure and ground state.", "The crystal's relaxation began in space group I4/mmm with 8 atoms in the primitive cell, and didn't keep that symmetry.", "The crystal lies 6 meV per atom above another structure of this formula, one from our own calculations in space group P4/mmm."]}}